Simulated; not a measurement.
{"material": "amorphous SiO₂/largely crystalline HfO₂ with an oxide layer of 50% B and 50% Mg", "family": "dipole layers between amorphous silica and largely crystalline hafnia", "design": {"dopant": "Mg", "codopant": "B", "share": 50}, "added_cations_1e14_per_cm2": {"B": 3.63, "Mg": 3.63}, "method": "Learned potentials made this structure. NEP89 quenched the two films, and PET-MAD relaxed them, and then, with every mass set to 25 u, melted the middle of the stack at 5000 K, held it at 3200 K for 4.5 ps, cooled it to 1400 K in 9 ps and then to 100 K, and relaxed it. r²SCAN at 500 eV (PAW, Γ point, dipole correction) then relaxed it for up to 12 steps, towards 0.12 eV/Å. Atoms tagged 0 stayed where the potentials put them, and those tagged 2 moved as one body. The undoped stacks' and crystalline oxides' values were calculated beforehand in the DFT code, with the same PAW files. A threshold shift is the vacuum step of a blank, which is the same stack with a layer of HfO₂, less this stack's.", "check_against_measurements": "This method missed its check: for six elements, differences between mean shifts were 0.32 V off, where 0.25 was allowed and predicting no change gives 0.44. That supports a large change's direction, and not its size. The other quantities are unchecked.", "limits": "There is no silicon channel, gate metal or fixed charge, and the layer was put at the interface by hand. The potentials have no explicit long-range electrostatics. PET-MAD's energies favour large dipoles more than r²SCAN's do, so it probably exaggerates differences between layers. The slab's free faces can set its gap. The melt's height is fixed by an assumed volume for each oxide, which the added thickness mostly repeats.", "note": "This is one small glass. Its step scatters from glass to glass by 0.6 to 1.2 V, depending on the layer, so only the mean of many is a prediction. A state's shares are as the DFT code divides it among the atoms, and another division would give other shares.", "zero_of_the_shifts": "The blank only adds HfO₂ to HfO₂, which should shift nothing, yet its vacuum step lies 0.26 ± 0.05 V from that of the stack with no layer, for an unknown cause. So the zero of these shifts is unsure by about that much, and those from the blank were mostly more negative than the measured ones. This layer's mean shift is negative from the blank and positive from the stack with no layer, so the calculation doesn't show which way it moves a threshold.", "threshold_shift_of_all_cells_V": {"mean": -0.23, "standard_error": 0.079, "cells": 127, "mean_from_the_stack_with_no_layer": 0.039}, "r2SCAN": {"vacuum_step_hafnia_less_silica_eV": -1.884, "slab_gap_eV": 4.166, "highest_filled_state_shares": {"O": 0.95, "Si": 0.03, "Hf": 0.0, "B": 0.01, "Mg": 0.01}, "lowest_empty_state_shares": {"O": 0.4, "Si": 0.0, "Hf": 0.6, "B": 0.0, "Mg": 0.0}, "threshold_shift_V": 0.908, "largest_force_left_eV_per_angstrom": 1.554, "dopants": {"B": {"effective_coordination_number": 2.96, "oxygen_bond_angstrom": 1.375, "share_of_its_oxygens_on_Si": 0.18, "share_of_its_oxygens_on_Hf": 0.73}, "Mg": {"effective_coordination_number": 4.49, "oxygen_bond_angstrom": 2.059, "share_of_its_oxygens_on_Si": 0.57, "share_of_its_oxygens_on_Hf": 0.5}}, "Si_O_Si_bridges": 43, "oxygens_on_one_Si": 11, "O_O_bonds": 0}, "structure_from_the_learned_potentials": {"cell_angstrom": [10.5, 10.5, 28.0], "elements": "O O O O O O Si O Si Si Si O O O O O Si Si Si O O O O O O Si Si Si O O O Si O O O O Si O O O O Si O O O O Si Si O O Si Si O O Si O O O O O Si Si Si Si O O O Si O O O Si O O Hf O O Hf O Hf O O O Hf O Hf O O O O Hf O Hf Hf Hf Hf O O O O O O Hf O O O Hf O Hf O O O O Hf O O Hf Hf O O O Hf O O Hf O Hf O O O Hf Hf O O O Hf Hf O O O O Hf O O B Mg O O B Mg O B Mg O O B O O O O Mg O", "tags": "101110011011010001010010011000100001011110010000100011110011111001010101211122122221221112212111211211222111121122221212211221122111221221112221111111111111111111", "positions_angstrom": [[7.764, 2.573, 9.729], [5.072, 6.774, 6.367], [6.234, 5.212, 8.999], [8.001, 4.145, 11.655], [0.875, 8.481, 11.842], [7.881, 7.636, 6.03], [1.552, 8.604, 6.373], [6.59, 9.328, 11.913], [4.644, 5.239, 9.448], [4.148, 9.952, 6.205], [7.673, 10.342, 11.375], [4.959, 6.732, 10.256], [2.979, 3.093, 6.274], [2.662, 0.493, 13.939], [3.766, 5.393, 8.097], [9.77, 1.144, 8.462], [4.413, 2.364, 6.506], [6.037, 3.418, 15.536], [8.202, 1.289, 8.866], [3.954, 4.01, 10.248], [1.189, 4.68, 7.856], [5.832, 3.13, 6.198], [0.874, 0.716, 12.056], [2.469, 7.542, 7.237], [9.342, 5.638, 5.309], [0.874, 6.948, 11.345], [1.914, 1.556, 13.029], [9.357, 4.074, 5.756], [6.7, 7.83, 8.222], [0.802, 9.751, 7.236], [1.058, 6.683, 9.761], [0.252, 5.694, 8.717], [4.373, 0.968, 5.658], [9.897, 6.681, 7.717], [2.63, 5.498, 5.774], [7.623, 7.064, 10.574], [3.447, 0.871, 8.659], [7.79, 1.354, 12.009], [0.534, 9.893, 9.82], [5.665, 2.68, 11.489], [9.897, 6.308, 11.82], [7.42, 2.819, 6.478], [1.883, 1.278, 8.476], [2.988, 2.493, 12.211], [0.444, 3.66, 5.668], [4.423, 2.023, 8.094], [1.805, 4.212, 6.4], [0.62, 0.262, 8.475], [6.687, 4.048, 14.25], [3.784, 10.035, 7.798], [9.432, 7.019, 6.177], [6.34, 7.835, 6.644], [6.828, 3.84, 16.971], [9.921, 4.735, 9.804], [6.552, 6.78, 9.485], [2.045, 6.3, 12.207], [8.34, 2.939, 5.07], [7.462, 1.465, 7.411], [4.164, 6.764, 13.518], [3.819, 1.124, 10.241], [4.112, 2.557, 11.031], [9.489, 4.732, 11.382], [2.567, 6.673, 13.723], [3.541, 6.37, 6.822], [8.438, 3.956, 7.154], [7.715, 0.004, 9.734], [2.795, 9.296, 5.5], [7.273, 2.726, 11.277], [5.598, 9.187, 6.08], [9.155, 9.631, 11.769], [0.24, 7.899, 5.633], [0.245, 9.894, 11.398], [7.989, 3.073, 20.912], [5.786, 1.826, 15.673], [2.487, 6.955, 18.644], [8.881, 7.302, 14.479], [7.988, 10.074, 20.913], [4.15, 1.32, 21.409], [9.203, 5.516, 16.616], [1.484, 6.569, 22.504], [8.032, 1.322, 22.869], [0.016, 6.571, 21.111], [0.016, 3.07, 21.113], [2.789, 9.66, 15.412], [2.779, 4.819, 22.881], [1.485, 3.069, 22.505], [4.05, 8.368, 19.278], [1.326, 8.46, 19.177], [6.221, 9.703, 17.725], [8.032, 4.821, 22.868], [6.739, 3.068, 22.499], [2.887, 8.534, 17.174], [9.402, 4.82, 21.397], [2.852, 2.806, 18.857], [0.198, 1.669, 17.53], [5.145, 8.081, 16.922], [0.338, 1.319, 22.925], [9.211, 10.435, 17.17], [6.347, 6.805, 18.082], [5.592, 1.318, 22.93], [9.255, 4.774, 19.278], [6.615, 7.156, 15.593], [1.485, 10.068, 22.505], [0.338, 4.82, 22.927], [2.738, 6.572, 20.923], [10.404, 3.886, 12.447], [7.933, 3.213, 18.72], [4.644, 9.107, 15.296], [0.161, 6.681, 15.636], [0.015, 10.069, 21.114], [1.85, 7.982, 14.462], [9.309, 3.118, 16.923], [5.263, 10.069, 21.118], [6.739, 6.568, 22.498], [2.779, 1.322, 22.882], [5.592, 8.318, 22.93], [5.255, 4.945, 17.896], [9.402, 1.32, 21.397], [1.447, 1.186, 18.968], [2.737, 3.074, 20.922], [7.99, 6.573, 20.912], [5.213, 1.093, 17.413], [3.981, 6.363, 17.162], [2.78, 8.321, 22.879], [4.151, 8.319, 21.408], [8.705, 8.317, 19.159], [8.102, 6.404, 18.838], [5.592, 4.819, 22.93], [8.031, 8.32, 22.867], [10.001, 4.234, 14.832], [2.64, 9.921, 18.793], [7.929, 10.213, 18.756], [0.338, 8.318, 22.927], [5.263, 3.069, 21.118], [1.622, 3.17, 17.287], [6.739, 10.068, 22.499], [9.403, 8.319, 21.397], [4.516, 2.99, 17.815], [6.807, 1.486, 18.686], [3.361, 0.447, 17.001], [5.263, 6.568, 21.116], [4.15, 4.819, 21.409], [2.737, 10.075, 20.923], [9.283, 1.491, 19.16], [0.118, 3.547, 13.761], [5.464, 7.726, 12.206], [4.006, 1.113, 19.336], [3.576, 4.847, 19.213], [10.256, 9.708, 16.624], [8.401, 7.648, 12.247], [10.31, 8.395, 16.501], [9.449, 4.256, 16.138], [5.616, 5.703, 14.332], [0.819, 0.06, 16.321], [1.297, 6.103, 17.232], [7.508, 7.176, 14.546], [4.689, 4.432, 15.753], [0.99, 2.525, 14.01], [6.901, 6.927, 13.301], [1.858, 5.55, 14.678], [2.63, 4.778, 16.285], [6.696, 4.709, 19.317]]}, "structure_after_r2SCAN": {"cell_angstrom": [10.5, 10.5, 28.0], "elements": "O O O O O O Si O Si Si Si O O O O O Si Si Si O O O O O O Si Si Si O O O Si O O O O Si O O O O Si O O O O Si Si O O Si Si O O Si O O O O O Si Si Si Si O O O Si O O O Si O O Hf O O Hf O Hf O O O Hf O Hf O O O O Hf O Hf Hf Hf Hf O O O O O O Hf O O O Hf O Hf O O O O Hf O O Hf Hf O O O Hf O O Hf O Hf O O O Hf Hf O O O Hf Hf O O O O Hf O O B Mg O O B Mg O B Mg O O B O O O O Mg O", "tags": "101110011011010001010010011000100001011110010000100011110011111001010101211122122221221112212111211211222111121122221212211221122111221221112221111111111111111111", "positions_angstrom": [[7.845, 2.453, 9.908], [5.072, 6.774, 6.367], [6.293, 5.127, 8.766], [8.292, 4.065, 11.651], [1.152, 8.349, 11.796], [7.881, 7.636, 6.03], [1.552, 8.604, 6.373], [6.956, 9.006, 11.874], [4.76, 5.177, 9.371], [4.148, 9.952, 6.205], [7.881, 10.192, 11.328], [5.207, 6.582, 10.246], [2.979, 3.093, 6.274], [3.021, 0.102, 13.661], [3.766, 5.393, 8.097], [9.77, 1.144, 8.462], [4.413, 2.364, 6.506], [6.519, 2.549, 14.86], [8.202, 1.289, 8.866], [4.118, 3.927, 10.198], [1.189, 4.68, 7.856], [5.832, 3.13, 6.198], [1.13, 0.542, 11.938], [2.469, 7.542, 7.237], [9.342, 5.638, 5.309], [1.088, 6.838, 11.228], [2.234, 1.266, 12.897], [9.357, 4.074, 5.756], [6.7, 7.83, 8.222], [0.802, 9.751, 7.236], [1.076, 6.754, 9.634], [0.252, 5.694, 8.717], [4.373, 0.968, 5.658], [9.897, 6.681, 7.717], [2.63, 5.498, 5.774], [8.028, 6.757, 10.184], [3.447, 0.871, 8.659], [7.936, 1.131, 12.091], [0.642, 9.787, 9.742], [5.799, 2.554, 11.465], [10.184, 6.153, 11.82], [7.42, 2.819, 6.478], [1.883, 1.278, 8.476], [3.22, 2.376, 12.215], [0.444, 3.66, 5.668], [4.423, 2.023, 8.094], [1.805, 4.212, 6.4], [0.62, 0.262, 8.475], [7.009, 3.038, 13.392], [3.784, 10.035, 7.798], [9.432, 7.019, 6.177], [6.34, 7.835, 6.644], [7.421, 3.055, 16.187], [10.088, 4.632, 9.767], [6.707, 6.64, 9.363], [2.355, 6.038, 11.777], [8.34, 2.939, 5.07], [7.462, 1.465, 7.411], [4.531, 5.98, 13.155], [3.891, 1.048, 10.22], [4.28, 2.48, 10.971], [9.763, 4.583, 11.341], [2.946, 6.014, 13.293], [3.541, 6.37, 6.822], [8.438, 3.956, 7.154], [7.803, -0.076, 9.71], [2.795, 9.296, 5.5], [7.437, 2.622, 11.566], [5.598, 9.187, 6.08], [9.384, 9.481, 11.678], [0.24, 7.899, 5.633], [0.462, 9.728, 11.317], [8.635, 2.283, 20.333], [6.303, 0.966, 15.046], [3.077, 6.162, 18.105], [9.222, 6.589, 14.361], [8.634, 9.284, 20.334], [4.796, 0.529, 20.831], [9.587, 4.95, 16.467], [2.131, 5.778, 21.926], [8.678, 0.531, 22.291], [0.663, 5.78, 20.532], [0.662, 2.28, 20.534], [3.337, 9.003, 14.869], [3.425, 4.029, 22.302], [2.131, 2.278, 21.926], [4.66, 7.578, 18.66], [1.954, 7.686, 18.62], [6.841, 8.916, 17.067], [8.678, 4.031, 22.289], [7.385, 2.278, 21.92], [3.486, 7.798, 16.579], [10.048, 4.029, 20.818], [3.525, 2.06, 18.283], [0.811, 0.99, 17.007], [5.634, 7.298, 16.388], [0.985, 0.529, 22.346], [9.764, 9.803, 16.555], [6.822, 6.101, 17.641], [6.238, 0.528, 22.352], [9.829, 3.977, 18.779], [6.913, 6.084, 15.17], [2.131, 9.278, 21.926], [0.984, 4.03, 22.348], [3.384, 5.782, 20.344], [10.769, 3.622, 12.245], [8.535, 2.429, 18.191], [5.148, 8.251, 14.521], [0.602, 6.025, 15.213], [0.661, 9.278, 20.535], [2.292, 7.307, 14.106], [9.924, 2.508, 16.515], [5.909, 9.279, 20.539], [7.385, 5.778, 21.92], [3.426, 0.532, 22.303], [6.238, 7.528, 22.351], [5.875, 4.191, 17.188], [10.048, 0.529, 20.819], [2.093, 0.443, 18.379], [3.383, 2.283, 20.343], [8.636, 5.783, 20.333], [5.862, 0.318, 16.861], [4.484, 5.554, 16.541], [3.426, 7.531, 22.3], [4.797, 7.528, 20.829], [9.293, 7.548, 18.55], [8.655, 5.632, 18.24], [6.238, 4.029, 22.351], [8.677, 7.53, 22.288], [10.324, 3.938, 14.577], [3.245, 9.156, 18.235], [8.541, 9.413, 18.16], [0.984, 7.528, 22.348], [5.909, 2.279, 20.539], [2.258, 2.462, 16.759], [7.385, 9.278, 21.921], [10.049, 7.529, 20.818], [5.177, 2.219, 17.226], [7.44, 0.694, 18.115], [4.029, -0.348, 16.438], [5.91, 5.778, 20.537], [4.796, 4.028, 20.83], [3.383, 9.285, 20.344], [9.918, 0.708, 18.609], [0.494, 3.243, 13.532], [5.681, 7.641, 12.618], [4.651, 0.336, 18.751], [4.234, 4.076, 18.618], [10.829, 9.055, 16.099], [8.514, 7.513, 11.831], [10.887, 7.748, 16.062], [9.884, 3.737, 15.898], [6.056, 4.863, 13.643], [1.425, -0.626, 15.825], [1.8, 5.358, 16.723], [7.893, 6.403, 14.218], [5.217, 3.6, 15.085], [1.268, 2.177, 13.896], [7.305, 6.442, 12.947], [2.205, 4.838, 14.131], [3.12, 4.044, 15.685], [7.284, 3.904, 18.626]]}, "run_times": ["melt and quench of 2 cells with the learned potential PET-MAD, 64 runs (162 atoms): 2,674 to 4,575 s each on 4 vCPUs (AMD EPYC, Intel Xeon).", "r²SCAN relaxation, 128 runs (162 atoms): 99 to 1,332 s each on 16 vCPUs (AMD EPYC, Intel Xeon).", "HSE06 single point, 4 runs (162 atoms): 365 to 832 s each on 16 vCPUs (AMD EPYC, Intel Xeon)."]}